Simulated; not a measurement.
{"formula": "LaHfTaO6", "space_group": "P-31c", "property": "refractive index and optical absorption", "method": {"name": "r²SCAN by independent particles, moved to HSE06's gap, without excitons, local fields, phonons or spin–orbit coupling", "program": "dft", "known_error": "In our tests on 54 crystals with direct gaps over 1.2 eV, it missed the refractive index measured below the gap by 3% on average, while Abbe numbers were about a quarter too high, and absorption near the edge was often only half the measured."}, "notes": ["r²SCAN misplaces the f levels of La, so the transitions from or to them are unreliable.", "The onsets share the error of HSE06's gap. In our tests on 35 oxides of early transition metals to which it gave over 4 eV, HSE06's gap was always wider than the measured one, mostly an edge of absorption, by 1.0 eV on average.", "The remaining notes are on the crystal's structure and ground state.", "In a wide-gap oxide of Ti, V, Nb, Ta, Mo or W, the gap in r²SCAN is typically 0 to 15% below the measured edge of absorption, by our tests."], "values": {"refractive_index_at_long_wavelengths": 1.99, "electronic_permittivity": 3.94, "refractive_index_at_589_nm": 2.02, "refractive_index_at_589_nm_by_polarisation": {"across c": 2.05, "along c": 1.97}, "birefringence_at_long_wavelengths": 0.071, "birefringence_at_589_nm": 0.075, "abbe_number": 40, "onset_of_direct_absorption_at_1_per_μm_eV": 6.14, "onset_above_band_gap_eV": 0.12, "onset_of_direct_absorption_at_10_per_μm_eV": 6.35, "direct_absorption_at_589_nm_per_μm": 0, "efficiency_of_an_ideal_solar_cell_0.5_μm_thick_by_direct_absorption_percent": 0.0}, "structure": {"cell": {"a": 5.393, "c": 10.236}, "sites": [["La", "2b", 0, 0, 0], ["Hf", "2c", "1/3", "2/3", 0.25], ["Ta", "2d", "2/3", "1/3", 0.25], ["O", "12i", 0.0122, 0.3745, 0.6424]], "relaxed_in": "r²SCAN", "starting_structure": "a calculated one from the Alexandria database"}, "ground_state": {"method": "r²SCAN", "program": "dft", "energy_above_hull_meV_per_atom": 49, "magnetic_order": "none"}, "notes_on_the_results": {"notes": ["Every transition is moved up by 1.08 eV, which makes the least direct gap 6.02 eV, as in HSE06. That is also its band gap.", "The transition across r²SCAN's least direct gap, at M, is weak: its Kane energy 2|p|²/m is 0.03 eV, as a mean over polarisations (0.00 across c and 0.08 along c). The first transition at that point whose mean Kane energy is 1 eV or more lies 0.70 eV higher.", "Some polarisation reaches 1 per μm at 6.11 eV, and at 6.20 eV all of them do, a spread of 0.09 eV. By axis, it is first reached at 6.20 eV across c and 6.11 eV along c.", "Up to 13 eV, the mean ε₂, smoothed, has peaks of 7.6 at 6.9 eV, 5.4 at 8.6 eV and 4.7 at 11.7 eV."]}, "run_times": {"this_property": ["HSE06 single point with band energies (18 atoms, 32 k-points, bands at 2 k-points): 28 s on 16 vCPUs (AMD EPYC).", "r²SCAN single point with independent-particle optics, 2 runs (18 atoms, 75 k-points): 20 s (1 k-point for the optics, 79 empty bands) and 4.7 min (100 empty bands) on 4 vCPUs (AMD EPYC).", "Together these used 27 vCPU-minutes."]}}